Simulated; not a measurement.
{"material": "amorphous SiO₂/largely crystalline HfO₂ with an oxide layer of 75% Pb and 25% Ce", "family": "dipole layers between amorphous silica and largely crystalline hafnia", "design": {"dopant": "Pb", "codopant": "Ce", "share": 25}, "added_cations_1e14_per_cm2": {"Ce": 1.81, "Pb": 5.44}, "method": "Learned potentials made this structure. NEP89 quenched the two films, and PET-MAD relaxed them, and then, with every mass set to 25 u, melted the middle of the stack at 5000 K, held it at 3200 K for 4.5 ps, cooled it to 1400 K in 9 ps and then to 100 K, and relaxed it. r²SCAN at 500 eV (PAW, Γ point, dipole correction) then relaxed it for up to 12 steps, towards 0.12 eV/Å. Atoms tagged 0 stayed where the potentials put them, and those tagged 2 moved as one body. The undoped stacks' and crystalline oxides' values were calculated beforehand in the DFT code, with the same PAW files. A threshold shift is the vacuum step of a blank, which is the same stack with a layer of HfO₂, less this stack's.", "check_against_measurements": "This method missed its check: for six elements, differences between mean shifts were 0.32 V off, where 0.25 was allowed and predicting no change gives 0.44. That supports a large change's direction, and not its size. The other quantities are unchecked. No measured shift was compared for Ce. No measured shift was compared for Pb.", "limits": "There is no silicon channel, gate metal or fixed charge, and the layer was put at the interface by hand. The potentials have no explicit long-range electrostatics. PET-MAD's energies favour large dipoles more than r²SCAN's do, so it probably exaggerates differences between layers. The slab's free faces can set its gap. The melt's height is fixed by an assumed volume for each oxide, which the added thickness mostly repeats.", "note": "This is one small glass. Its step scatters from glass to glass by 0.6 to 1.2 V, depending on the layer, so only the mean of many is a prediction. A state's shares are as the DFT code divides it among the atoms, and another division would give other shares.", "zero_of_the_shifts": "The blank only adds HfO₂ to HfO₂, which should shift nothing, yet its vacuum step lies 0.26 ± 0.05 V from that of the stack with no layer, for an unknown cause. So the zero of these shifts is unsure by about that much, and those from the blank were mostly more negative than the measured ones.", "threshold_shift_of_all_cells_V": {"mean": -0.707, "standard_error": 0.065, "cells": 122, "mean_from_the_stack_with_no_layer": -0.448}, "r2SCAN": {"vacuum_step_hafnia_less_silica_eV": -0.53, "slab_gap_eV": 1.431, "highest_filled_state_shares": {"O": 0.93, "Si": 0.0, "Hf": 0.05, "Pb": 0.01, "Ce": 0.0}, "lowest_empty_state_shares": {"O": 0.05, "Si": 0.0, "Hf": 0.0, "Pb": 0.0, "Ce": 0.95}, "threshold_shift_V": -0.445, "largest_force_left_eV_per_angstrom": 0.115, "dopants": {"Ce": {"effective_coordination_number": 5.99, "oxygen_bond_angstrom": 2.307, "share_of_its_oxygens_on_Si": 0.25, "share_of_its_oxygens_on_Hf": 0.58}, "Pb": {"effective_coordination_number": 3.32, "oxygen_bond_angstrom": 2.338, "share_of_its_oxygens_on_Si": 0.39, "share_of_its_oxygens_on_Hf": 0.56}}, "Si_O_Si_bridges": 44, "oxygens_on_one_Si": 8, "O_O_bonds": 0}, "structure_from_the_learned_potentials": {"cell_angstrom": [10.5, 10.5, 30.0], "elements": "O O O O O O Si O Si Si Si O O O O O Si Si Si O O O O O O Si Si Si O O O Si O O O O Si O O O O Si O O O O Si Si O O Si Si O O Si O O O O O Si Si Si Si O O O Si O O O Si O O Hf O O Hf O Hf O O O Hf O Hf O O O O Hf O Hf Hf Hf Hf O O O O O O Hf O O O Hf O Hf O O O O Hf O O Hf Hf O O O Hf O O Hf O Hf O O O Hf Hf O O O Hf Hf O O O O Hf O O O O Pb Pb Pb Ce O Pb O Pb Ce O O O Pb O O O", "tags": "101110011011010001010010011000100001011110010000100011110011111001010101211122122221221112212111211211222111121122221212211221122111221221112221111111111111111111", "positions_angstrom": [[9.234, 1.802, 12.048], [5.072, 6.774, 6.633], [5.015, 6.655, 10.18], [7.926, 2.936, 9.815], [1.755, 8.059, 11.904], [7.881, 7.636, 6.296], [1.552, 8.604, 6.638], [6.712, 8.25, 11.17], [4.049, 5.386, 10.024], [4.148, 9.952, 6.471], [9.026, 9.89, 13.736], [2.83, 5.654, 11.042], [2.979, 3.093, 6.54], [3.899, 2.087, 12.488], [3.766, 5.393, 8.363], [9.77, 1.144, 8.728], [4.413, 2.364, 6.772], [6.282, 8.999, 12.585], [8.202, 1.289, 9.131], [4.748, 4.043, 10.718], [1.189, 4.68, 8.122], [5.832, 3.13, 6.464], [2.291, 0.012, 12.365], [2.469, 7.542, 7.503], [9.342, 5.638, 5.574], [1.497, 6.51, 11.448], [3.795, 0.522, 11.985], [9.357, 4.074, 6.021], [6.7, 7.83, 8.487], [0.802, 9.751, 7.502], [0.876, 6.763, 9.966], [0.252, 5.694, 8.983], [4.373, 0.968, 5.923], [9.897, 6.681, 7.982], [2.63, 5.498, 6.04], [7.481, 5.867, 9.968], [3.447, 0.871, 8.925], [7.157, 4.236, 15.273], [0.733, 9.96, 10.198], [6.35, 2.316, 12.069], [8.128, 4.116, 11.83], [7.42, 2.819, 6.743], [1.883, 1.278, 8.741], [5.168, 4.25, 13.42], [0.444, 3.66, 5.933], [4.423, 2.023, 8.36], [1.805, 4.212, 6.665], [0.62, 0.262, 8.741], [5.005, 10.076, 12.5], [3.784, 10.035, 8.063], [9.432, 7.019, 6.442], [6.34, 7.835, 6.91], [0.608, 5.68, 12.459], [9.83, 4.697, 9.84], [6.504, 7.19, 9.969], [4.73, 3.377, 15.925], [8.34, 2.939, 5.335], [7.462, 1.465, 7.677], [5.052, 5.923, 15.561], [3.887, 0.531, 10.398], [5.018, 3.262, 12.15], [8.318, 4.534, 10.284], [5.567, 4.475, 15.033], [3.541, 6.37, 7.088], [8.438, 3.956, 7.419], [7.588, 0.71, 10.456], [2.795, 9.296, 5.765], [7.841, 2.218, 11.446], [5.598, 9.187, 6.346], [10.31, 9.685, 12.711], [0.24, 7.899, 5.899], [1.108, 9.536, 11.742], [7.832, 3.065, 22.646], [0.931, 3.094, 18.98], [2.511, 6.512, 20.513], [8.841, 3.052, 18.973], [7.831, 10.066, 22.647], [3.993, 1.312, 23.144], [9.826, 3.749, 14.553], [1.328, 6.561, 24.239], [7.875, 1.314, 24.604], [10.36, 6.563, 22.845], [10.359, 3.062, 22.847], [7.644, 3.178, 20.572], [2.622, 4.811, 24.615], [1.328, 3.061, 24.239], [1.22, 8.286, 20.826], [8.834, 6.584, 19.045], [6.119, 10.183, 18.864], [7.875, 4.813, 24.602], [6.582, 3.06, 24.233], [3.574, 10.136, 18.95], [9.245, 4.812, 23.131], [2.418, 3.151, 20.527], [4.845, 8.369, 18.848], [7.478, 10.037, 20.465], [0.182, 1.311, 24.66], [1.243, 4.811, 20.755], [9.038, 4.813, 21.004], [5.436, 1.31, 24.665], [9.988, 1.177, 17.234], [5.872, 7.974, 13.739], [1.328, 10.06, 24.24], [0.181, 4.812, 24.661], [2.582, 6.565, 22.658], [6.35, 7.686, 17.518], [10.294, 4.83, 19.288], [6.566, 4.8, 20.2], [10.269, 1.365, 19.312], [10.358, 10.061, 22.848], [1.286, 1.32, 20.726], [3.787, 1.258, 21.023], [5.106, 10.061, 22.852], [6.582, 6.56, 24.233], [2.622, 1.314, 24.616], [5.435, 8.31, 24.664], [5.414, 7.952, 15.766], [9.245, 1.312, 23.132], [0.92, 10.016, 18.982], [2.58, 3.066, 22.656], [7.833, 6.565, 22.646], [7.52, 6.498, 20.571], [0.942, 6.556, 19.029], [2.623, 8.314, 24.613], [3.994, 8.311, 23.142], [8.903, 8.342, 21.005], [10.248, 8.237, 19.406], [5.435, 4.811, 24.664], [7.874, 8.313, 24.601], [9.19, 0.781, 14.597], [2.31, 9.999, 20.584], [4.812, 1.227, 19.344], [0.181, 8.31, 24.661], [5.106, 3.061, 22.852], [6.368, 9.792, 15.771], [6.582, 10.06, 24.234], [9.246, 8.311, 23.131], [3.758, 8.373, 20.921], [8.851, 10.041, 19.046], [6.41, 8.149, 20.324], [5.106, 6.56, 22.85], [3.993, 4.811, 23.143], [2.58, 10.067, 22.657], [3.673, 4.788, 21.067], [7.596, 9.897, 12.942], [9.895, 4.83, 17.239], [0.33, 2.125, 13.455], [3.438, 4.661, 17.354], [8.648, 6.699, 16.689], [8.305, 10.129, 16.749], [3.822, 6.617, 18.956], [9.118, 5.547, 13.435], [8.983, 1.297, 20.97], [5.903, 1.358, 14.961], [8.912, 3.091, 16.395], [3.784, 2.896, 18.889], [6.451, 1.538, 20.485], [3.87, 8.507, 16.83], [1.554, 9.612, 16.827], [7.315, 1.624, 16.692], [8.985, 8.789, 14.915], [10.117, 8.414, 17.322]]}, "structure_after_r2SCAN": {"cell_angstrom": [10.5, 10.5, 30.0], "elements": "O O O O O O Si O Si Si Si O O O O O Si Si Si O O O O O O Si Si Si O O O Si O O O O Si O O O O Si O O O O Si Si O O Si Si O O Si O O O O O Si Si Si Si O O O Si O O O Si O O Hf O O Hf O Hf O O O Hf O Hf O O O O Hf O Hf Hf Hf Hf O O O O O O Hf O O O Hf O Hf O O O O Hf O O Hf Hf O O O Hf O O Hf O Hf O O O Hf Hf O O O Hf Hf O O O O Hf O O O O Pb Pb Pb Ce O Pb O Pb Ce O O O Pb O O O", "tags": "101110011011010001010010011000100001011110010000100011110011111001010101211122122221221112212111211211222111121122221212211221122111221221112221111111111111111111", "positions_angstrom": [[9.252, 1.788, 12.006], [5.072, 6.774, 6.633], [5.033, 6.645, 10.182], [7.94, 2.926, 9.772], [1.808, 8.047, 11.878], [7.881, 7.636, 6.296], [1.552, 8.604, 6.638], [6.768, 8.267, 11.114], [4.064, 5.376, 10.021], [4.148, 9.952, 6.471], [9.096, 9.875, 13.732], [2.842, 5.64, 11.027], [2.979, 3.093, 6.54], [3.928, 2.084, 12.478], [3.766, 5.393, 8.363], [9.77, 1.144, 8.728], [4.413, 2.364, 6.772], [6.363, 9.011, 12.534], [8.202, 1.289, 9.131], [4.752, 4.018, 10.674], [1.189, 4.68, 8.122], [5.832, 3.13, 6.464], [2.363, -0.017, 12.346], [2.469, 7.542, 7.503], [9.342, 5.638, 5.574], [1.516, 6.499, 11.445], [3.86, 0.518, 11.975], [9.357, 4.074, 6.021], [6.7, 7.83, 8.487], [0.802, 9.751, 7.502], [0.883, 6.755, 9.964], [0.252, 5.694, 8.983], [4.373, 0.968, 5.923], [9.897, 6.681, 7.982], [2.63, 5.498, 6.04], [7.488, 5.849, 9.939], [3.447, 0.871, 8.925], [7.368, 4.07, 15.05], [0.762, 9.953, 10.189], [6.351, 2.282, 11.996], [8.113, 4.062, 11.789], [7.42, 2.819, 6.743], [1.883, 1.278, 8.741], [5.259, 4.279, 13.33], [0.444, 3.66, 5.933], [4.423, 2.023, 8.36], [1.805, 4.212, 6.665], [0.62, 0.262, 8.741], [5.085, 10.08, 12.461], [3.784, 10.035, 8.063], [9.432, 7.019, 6.442], [6.34, 7.835, 6.91], [0.635, 5.682, 12.464], [9.838, 4.69, 9.838], [6.519, 7.178, 9.961], [4.955, 3.313, 15.791], [8.34, 2.939, 5.335], [7.462, 1.465, 7.677], [5.38, 5.868, 15.525], [3.92, 0.532, 10.384], [5.043, 3.25, 12.11], [8.32, 4.517, 10.256], [5.788, 4.418, 14.918], [3.541, 6.37, 7.088], [8.438, 3.956, 7.419], [7.59, 0.701, 10.442], [2.795, 9.296, 5.765], [7.859, 2.234, 11.427], [5.598, 9.187, 6.346], [10.383, 9.682, 12.708], [0.24, 7.899, 5.899], [1.168, 9.523, 11.726], [8.378, 2.996, 22.52], [1.455, 3.011, 18.839], [3.038, 6.428, 20.39], [9.356, 2.995, 18.873], [8.377, 9.997, 22.52], [4.539, 1.242, 23.017], [10.021, 3.707, 14.483], [1.874, 6.491, 24.112], [8.421, 1.244, 24.477], [10.906, 6.493, 22.718], [10.905, 2.993, 22.72], [8.162, 3.118, 20.47], [3.168, 4.742, 24.488], [1.874, 2.991, 24.112], [1.767, 8.242, 20.671], [9.361, 6.524, 18.915], [6.712, 10.104, 18.74], [8.421, 4.744, 24.475], [7.128, 2.991, 24.106], [4.158, 10.08, 18.843], [9.791, 4.742, 23.004], [2.965, 3.07, 20.395], [5.356, 8.303, 18.808], [8.033, 9.966, 20.377], [0.728, 1.242, 24.533], [1.78, 4.731, 20.607], [9.574, 4.751, 20.88], [5.982, 1.241, 24.538], [10.293, 1.153, 17.114], [5.982, 7.95, 13.656], [1.874, 9.991, 24.113], [0.727, 4.743, 24.534], [3.128, 6.495, 22.531], [6.837, 7.698, 17.352], [10.82, 4.754, 19.155], [7.111, 4.739, 20.071], [10.783, 1.298, 19.168], [10.904, 9.992, 22.721], [1.812, 1.238, 20.584], [4.342, 1.2, 20.882], [5.652, 9.992, 22.725], [7.128, 6.491, 24.106], [3.169, 1.245, 24.489], [5.981, 8.241, 24.538], [5.726, 7.921, 15.698], [9.791, 1.242, 23.005], [1.466, 9.96, 18.793], [3.126, 2.996, 22.529], [8.379, 6.496, 22.519], [8.074, 6.423, 20.459], [1.475, 6.482, 18.896], [3.169, 8.244, 24.486], [4.541, 8.242, 23.015], [9.456, 8.262, 20.883], [10.789, 8.171, 19.267], [5.981, 4.742, 24.537], [8.42, 8.243, 24.474], [9.226, 0.786, 14.564], [2.858, 9.955, 20.444], [5.376, 1.18, 19.192], [0.727, 8.241, 24.534], [5.652, 2.992, 22.725], [6.574, 9.822, 15.728], [7.128, 9.991, 24.107], [9.792, 8.242, 23.004], [4.313, 8.314, 20.792], [9.385, 9.942, 18.948], [6.958, 8.071, 20.202], [5.653, 6.491, 22.723], [4.539, 4.741, 23.016], [3.126, 9.998, 22.53], [4.207, 4.714, 20.935], [7.689, 9.879, 12.905], [10.374, 4.715, 17.128], [0.419, 2.084, 13.337], [3.806, 4.634, 17.277], [9.182, 6.683, 16.57], [8.489, 10.094, 16.786], [4.364, 6.548, 18.856], [9.123, 5.448, 13.444], [9.524, 1.224, 20.838], [6.308, 1.41, 14.878], [9.224, 3.039, 16.393], [4.301, 2.818, 18.765], [6.994, 1.47, 20.362], [4.189, 8.402, 16.771], [1.992, 9.526, 16.62], [7.553, 1.63, 16.793], [9.075, 8.77, 14.905], [10.593, 8.325, 17.175]]}, "run_times": ["melt and quench of 2 cells with the learned potential PET-MAD, 64 runs (162 atoms): 2,190 to 7,304 s each on 4 vCPUs (AMD EPYC, Intel Xeon).", "r²SCAN relaxation, 128 runs (162 atoms): 320 to 14,587 s each on 16 vCPUs (AMD EPYC, Intel Xeon).", "HSE06 single point, 3 runs (162 atoms): 591 to 923 s each on 16 vCPUs (AMD EPYC)."]}